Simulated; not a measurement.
{"material": "Ti₃Au on GaAs(110)", "family": "metallic compounds on III–V and II–VI semiconductors", "design": {"semiconductor": "GaAs", "face": "(110)", "contact": "Ti3Au"}, "name": "Ti₃Au on GaAs(110)", "semiconductor": "GaAs", "semiconductor_face": "(110)", "contact": "Ti3Au", "contact_structure": "relaxed from COD 1510314", "contact_space_group": "Pm-3n", "spin": "none, so any magnetic order is left out", "terminating_element": null, "segregated_element": null, "method": "Periodic cells of alternating semiconductor and contact, each with two interfaces and its own orientation of the contact, which takes the strain. The learned potential PET-MAD chose each cell's endings and arrangement. Our DFT code then relaxed all but the semiconductor's middle in r²SCAN (PAW, 480 eV). A barrier joins r²SCAN's Fermi level to the bulk's HSE06 band edges through the electrostatic potential in that middle, with spin–orbit coupling in the valence edge. It and the interface energy are means of the cell's two interfaces. The interface energy is against the bulk semiconductor and the strained contact, whose strain energy is the learned potential's, at the chemical potentials given, which are in the middle of any range that is left free, and against the pure element for any added atoms. That with no reservoir has each cell at the potentials that favour it least, of those that the two crystals allow. A relaxation has settled once its forces are under 0.12 eV/Å and the next step promises under 0.03 eV, or once they are under 0.35 eV/Å and two steps have gained under 0.03 eV.", "check_against_measurements": {"summary": "This method failed its comparison with measurements on such contacts. Against 47 published barriers of cleanly laid contacts on III–V crystals, nearly all pure metals and two on an antimony-covered face, it was 0.30 eV off (root mean square), and 0.19 eV too low on average. The difference between two contacts on one crystal was 0.22 eV off, which is worse than the 0.17 eV of predicting none, though the difference between two semiconductors under one metal did beat that. These compounds, the ordered alloys and interface energies are unchecked. So these values are this method's, and aren't known to be a real contact's.", "properties": {}}, "notes": ["arsenic's chemical potential is against its layers as r²SCAN relaxed them, which lie much further apart than in grey arsenic", "every interface is clean and at 0 K; the search lets the outer 3 to 4 Å of each crystal mix, which for a reactive metal can take up most or all of the contact, as that may be only 11 Å thick", "the search is short and can miss the lowest arrangement, and the barriers have no image lowering or band bending", "the k-mesh is shifted to leave out the zone's centre, so states at a band's very edge aren't sampled; a negative barrier means that the Fermi level lies in the band, and its size is rough", "VASP supplied the band edges' small steps from the k-mesh to the true extrema, and the spin–orbit shift"], "caution": "Some of these results are doubtful; see the notes after them.", "electron_barrier_eV": 0.57, "hole_barrier_eV": 0.65, "hse06_band_gap_eV": 1.23, "interface_energy_J_per_m2": 0.05, "interface_energy_with_no_reservoir_J_per_m2": 0.59, "values_are": "means over the cells", "cells_without_a_result": 0, "barrier_standard_error_eV": 0.16, "barrier_standard_error_is": "from the difference between a cell's two interfaces", "chemical_potentials_against_the_elements_eV": {"Ga": -0.45, "As": -0.45, "Ti": -0.27, "Au": -0.8}, "cells": [{"contact_face": "(110)", "contact_strains_percent": [-3.4, -3.4], "area_angstrom2": 68.2, "formula": "As39Au12Ga37Ti50", "electron_barrier_eV": 0.57, "hole_barrier_eV": 0.65, "interface_energy_J_per_m2": 0.05, "rough_electron_barriers_at_the_semiconductors_upper_and_lower_faces_from_the_field_in_its_middle_eV": [0.73, 0.42], "depth_of_the_deepest_atom_whose_bonding_differs_from_the_bulks_angstrom": 3.8, "k_mesh": [4, 4, 1], "largest_force_eV_per_angstrom": 0.094, "relaxation_settled": true, "thickest_mixed_layer_angstrom": 2.2, "contact_atoms": 62, "contact_atoms_over_3.6_angstrom_from_the_semiconductors": 36, "structure_from_the_learned_potential": {"lattice_angstrom": [[4.01, 5.671, 0.0], [-8.019, 5.671, 0.0], [-3.427, 1.175, 39.29]], "species": ["Au", "Au", "Au", "Au", "Ti", "Ti", "Ti", "Ti", "Ti", "Ti", "Ti", "Ti", "Ti", "Ti", "Ti", "Ti", "As", "As", "As", "Ga", "As", "As", "As", "Ga", "Ga", "Ga", "Ga", "Ga", "Ga", "As", "As", "As", "Ga", "As", "Ga", "As", "Ga", "As", "Ga", "As", "Ga", "As", "Ga", "As", "Ga", "As", "Ga", "As", "Ga", "As", "Ga", "As", "Ga", "As", "Ga", "As", "Ga", "As", "Ga", "As", "Ga", "As", "Ga", "As", "Ga", "As", "Ga", "As", "Ga", "As", "Ga", "As", "Ga", "As", "As", "As", "Ga", "Ga", "Ga", "As", "Ga", "Ga", "As", "As", "As", "Ga", "Ti", "Ga", "Ga", "Ti", "Ga", "As", "Ti", "As", "Ti", "As", "Ti", "Ti", "Ti", "Ti", "Ti", "Ti", "Ti", "Ti", "Ti", "Ti", "Au", "Au", "Au", "Au", "Ti", "Ti", "Ti", "Ti", "Ti", "Ti", "Ti", "Ti", "Ti", "Ti", "Ti", "Ti", "Au", "Au", "Au", "Au", "Ti", "Ti", "Ti", "Ti", "Ti", "Ti", "Ti", "Ti", "Ti", "Ti", "Ti", "Ti"], "cartesian_positions_angstrom": [[-1.876, 8.909, -15.539], [-5.878, 7.523, -15.529], [-1.833, 4.708, -15.507], [2.151, 6.114, -15.503], [-3.329, 6.83, -14.68], [0.672, 4.062, -14.643], [-4.421, 9.589, -14.642], [-0.338, 6.826, -14.411], [-3.881, 3.958, -13.832], [-5.941, 5.369, -13.825], [0.159, 1.128, -13.755], [-1.79, 2.568, -13.72], [-2.374, 8.212, -12.572], [-5.459, 8.151, -12.536], [1.655, 5.456, -12.435], [-1.405, 5.355, -12.434], [-3.956, 6.02, -12.318], [0.183, 3.306, -12.239], [-3.886, 10.249, -12.16], [0.194, 7.69, -12.032], [1.878, 7.044, -10.12], [-1.895, 7.281, -10.116], [-5.989, 7.288, -10.059], [-0.071, 5.488, -10.048], [-3.939, 11.495, -9.972], [-3.974, 5.976, -9.761], [-2.022, 2.796, -8.035], [-6.023, 8.536, -7.99], [-1.972, 8.556, -7.988], [-4.011, 9.956, -8.048], [-3.972, 4.261, -8.035], [-0.033, 4.209, -7.986], [-4.01, 5.671, -6.015], [-2.005, 7.088, -6.015], [0.0, 0.0, -6.015], [-6.015, 7.088, -6.015], [0.0, 5.671, -6.015], [-2.005, 1.418, -6.015], [-2.005, 8.506, -4.01], [-4.01, 4.253, -4.01], [2.005, 2.835, -4.01], [-4.01, 9.924, -4.01], [-2.005, 2.835, -4.01], [0.0, 4.253, -4.01], [-4.01, 5.671, -2.005], [-2.005, 7.088, -2.005], [0.0, 0.0, -2.005], [-6.015, 7.088, -2.005], [0.0, 5.671, -2.005], [-2.005, 1.418, -2.005], [-2.005, 8.506, 0.0], [-4.01, 4.253, 0.0], [2.005, 2.835, 0.0], [-4.01, 9.924, 0.0], [-2.005, 2.835, 0.0], [0.0, 4.253, 0.0], [-4.01, 5.671, 2.005], [-2.005, 7.088, 2.005], [0.0, 0.0, 2.005], [-6.015, 7.088, 2.005], [0.0, 5.671, 2.005], [-2.005, 1.418, 2.005], [-2.005, 8.506, 4.01], [-4.01, 4.253, 4.01], [2.005, 2.835, 4.01], [-4.01, 9.924, 4.01], [-2.005, 2.835, 4.01], [0.0, 4.253, 4.01], [-4.01, 5.671, 6.015], [-2.005, 7.088, 6.015], [0.0, 0.0, 6.015], [-6.015, 7.088, 6.015], [0.0, 5.671, 6.015], [-2.005, 1.418, 6.015], [-4.031, 4.116, 7.838], [0.014, 4.326, 7.996], [-5.985, 8.549, 7.998], [-1.937, 2.862, 7.986], [-2.128, 8.469, 8.033], [-4.01, 10.011, 8.243], [-4.02, 5.195, 9.934], [-0.13, 5.831, 9.949], [-6.195, 7.08, 10.028], [1.552, 7.645, 10.207], [-2.115, 7.408, 10.335], [3.287, 6.176, 10.827], [-2.854, 10.127, 10.865], [-0.347, 4.138, 11.73], [-5.773, 9.063, 11.66], [-4.287, 6.718, 11.813], [-7.22, 7.096, 12.813], [-3.316, 4.487, 12.936], [-0.874, 8.008, 12.983], [0.718, 6.042, 13.092], [-1.767, 2.397, 13.098], [-3.279, 8.762, 13.116], [3.173, 5.144, 13.426], [-5.729, 5.103, 13.594], [0.721, 3.728, 14.362], [-1.274, 5.14, 14.486], [-5.309, 7.952, 14.508], [-3.256, 6.544, 14.578], [0.229, 0.918, 15.388], [-3.824, 3.673, 15.357], [1.272, 6.641, 15.451], [-2.793, 9.406, 15.525], [-1.268, 3.051, 16.258], [2.714, 4.459, 16.285], [-1.263, 7.269, 16.323], [-5.281, 5.842, 16.332], [0.242, 5.157, 17.276], [-3.787, 7.996, 17.304], [1.227, 2.302, 17.246], [-2.794, 5.138, 17.288], [-3.289, 10.822, 18.195], [0.741, 8.0, 18.177], [2.735, 6.564, 18.181], [-1.268, 9.408, 18.2], [-0.782, 3.721, 19.033], [-4.788, 6.568, 19.085], [2.231, 3.742, 19.077], [-1.76, 6.584, 19.079], [0.729, 1.608, 20.025], [-3.275, 4.45, 20.04], [0.728, 5.861, 20.023], [-3.278, 8.701, 20.044], [-1.772, 2.33, 20.98], [-5.77, 5.168, 20.997], [3.226, 5.131, 21.007], [-0.787, 7.978, 21.013], [-5.276, 7.98, 21.891], [-1.279, 5.151, 21.88], [0.719, 3.725, 21.869], [-3.276, 6.58, 21.9], [1.208, 6.541, 22.767], [-2.787, 9.39, 22.818], [0.233, 0.915, 22.759], [-3.763, 3.752, 22.778]]}, "structure_relaxed_in_r2scan": {"lattice_angstrom": [[4.01, 5.671, 0.0], [-8.019, 5.671, 0.0], [-3.381, 1.171, 39.293]], "species": ["Au", "Au", "Au", "Au", "Ti", "Ti", "Ti", "Ti", "Ti", "Ti", "Ti", "Ti", "Ti", "Ti", "Ti", "Ti", "As", "As", "As", "Ga", "As", "As", "As", "Ga", "Ga", "Ga", "Ga", "Ga", "Ga", "As", "As", "As", "Ga", "As", "Ga", "As", "Ga", "As", "Ga", "As", "Ga", "As", "Ga", "As", "Ga", "As", "Ga", "As", "Ga", "As", "Ga", "As", "Ga", "As", "Ga", "As", "Ga", "As", "Ga", "As", "Ga", "As", "Ga", "As", "Ga", "As", "Ga", "As", "Ga", "As", "Ga", "As", "Ga", "As", "As", "As", "Ga", "Ga", "Ga", "As", "Ga", "Ga", "As", "As", "As", "Ga", "Ti", "Ga", "Ga", "Ti", "Ga", "As", "Ti", "As", "Ti", "As", "Ti", "Ti", "Ti", "Ti", "Ti", "Ti", "Ti", "Ti", "Ti", "Ti", "Au", "Au", "Au", "Au", "Ti", "Ti", "Ti", "Ti", "Ti", "Ti", "Ti", "Ti", "Ti", "Ti", "Ti", "Ti", "Au", "Au", "Au", "Au", "Ti", "Ti", "Ti", "Ti", "Ti", "Ti", "Ti", "Ti", "Ti", "Ti", "Ti", "Ti"], "cartesian_positions_angstrom": [[-1.917, 8.905, -15.519], [-5.93, 7.511, -15.517], [-1.877, 4.699, -15.484], [2.109, 6.092, -15.477], [-3.372, 6.824, -14.658], [0.623, 4.043, -14.618], [-4.474, 9.577, -14.624], [-0.378, 6.81, -14.385], [-3.934, 3.976, -13.834], [-5.992, 5.369, -13.793], [0.118, 1.118, -13.745], [-1.827, 2.567, -13.74], [-2.389, 8.194, -12.591], [-5.509, 8.125, -12.54], [1.614, 5.464, -12.445], [-1.462, 5.33, -12.4], [-3.985, 6.017, -12.28], [0.15, 3.311, -12.178], [-3.932, 10.212, -12.11], [0.187, 7.744, -12.02], [1.929, 7.036, -10.126], [-1.897, 7.256, -10.097], [-5.982, 7.286, -10.032], [-0.039, 5.54, -10.03], [-3.908, 11.46, -9.95], [-3.976, 5.953, -9.769], [-2.015, 2.782, -8.042], [-6.03, 8.546, -7.985], [-1.962, 8.554, -7.987], [-4.003, 9.939, -8.017], [-3.963, 4.251, -8.023], [-0.04, 4.221, -7.992], [-4.01, 5.671, -6.015], [-2.005, 7.088, -6.015], [0.0, 0.0, -6.015], [-6.015, 7.088, -6.015], [0.0, 5.671, -6.015], [-2.005, 1.418, -6.015], [-2.005, 8.506, -4.01], [-4.01, 4.253, -4.01], [2.005, 2.835, -4.01], [-4.01, 9.924, -4.01], [-2.005, 2.835, -4.01], [0.0, 4.253, -4.01], [-4.01, 5.671, -2.005], [-2.005, 7.088, -2.005], [0.0, 0.0, -2.005], [-6.015, 7.088, -2.005], [0.0, 5.671, -2.005], [-2.005, 1.418, -2.005], [-2.005, 8.506, 0.0], [-4.01, 4.253, 0.0], [2.005, 2.835, 0.0], [-4.01, 9.924, 0.0], [-2.005, 2.835, 0.0], [0.0, 4.253, 0.0], [-4.01, 5.671, 2.005], [-2.005, 7.088, 2.005], [0.0, 0.0, 2.005], [-6.015, 7.088, 2.005], [0.0, 5.671, 2.005], [-2.005, 1.418, 2.005], [-2.005, 8.506, 4.01], [-4.01, 4.253, 4.01], [2.005, 2.835, 4.01], [-4.01, 9.924, 4.01], [-2.005, 2.835, 4.01], [0.0, 4.253, 4.01], [-4.01, 5.671, 6.015], [-2.005, 7.088, 6.015], [0.0, 0.0, 6.015], [-6.015, 7.088, 6.015], [0.0, 5.671, 6.015], [-2.005, 1.418, 6.015], [-4.028, 4.092, 7.827], [0.003, 4.315, 8.0], [-5.977, 8.571, 8.014], [-1.934, 2.801, 8.031], [-2.156, 8.463, 8.02], [-3.995, 10.063, 8.239], [-3.962, 5.319, 9.846], [-0.175, 5.8, 10.007], [-6.183, 7.129, 10.068], [1.636, 7.509, 10.228], [-2.206, 7.275, 10.189], [3.324, 5.945, 10.77], [-2.561, 10.156, 10.945], [-0.378, 4.096, 11.793], [-5.878, 9.022, 11.68], [-4.347, 6.685, 11.876], [-7.236, 7.043, 12.892], [-3.346, 4.418, 12.994], [-0.833, 7.958, 13.491], [0.74, 6.01, 13.111], [-1.742, 2.368, 13.273], [-3.228, 8.716, 13.114], [3.173, 5.051, 13.407], [-5.737, 5.099, 13.678], [0.706, 3.712, 14.508], [-1.262, 5.132, 14.561], [-5.299, 7.942, 14.588], [-3.244, 6.533, 14.649], [0.208, 0.877, 15.425], [-3.772, 3.697, 15.502], [1.259, 6.604, 15.503], [-2.784, 9.379, 15.566], [-1.266, 3.008, 16.336], [2.719, 4.443, 16.35], [-1.254, 7.265, 16.409], [-5.291, 5.837, 16.411], [0.216, 5.12, 17.334], [-3.8, 7.961, 17.36], [1.25, 2.324, 17.305], [-2.776, 5.154, 17.337], [-3.279, 10.82, 18.225], [0.736, 7.976, 18.24], [2.735, 6.559, 18.214], [-1.272, 9.396, 18.255], [-0.769, 3.728, 19.135], [-4.786, 6.563, 19.182], [2.232, 3.722, 19.149], [-1.777, 6.56, 19.167], [0.726, 1.599, 20.07], [-3.272, 4.436, 20.085], [0.728, 5.849, 20.073], [-3.275, 8.689, 20.094], [-1.776, 2.299, 20.999], [-5.784, 5.144, 21.025], [3.241, 5.138, 20.998], [-0.772, 7.985, 21.018], [-5.265, 7.982, 21.941], [-1.282, 5.139, 21.92], [0.725, 3.712, 21.907], [-3.277, 6.578, 21.956], [1.222, 6.532, 22.808], [-2.754, 9.412, 22.88], [0.218, 0.893, 22.813], [-3.772, 3.708, 22.815]]}}], "notes_on_the_results": {"notes": ["in its cell the two crystals have mixed, so the interface isn't abrupt: the barrier there is that of the mixed layer found, and not of the contact's own crystal and face, and the interface energy includes the heat of that reaction, as far as this thin cell and short search let it go", "the search could add or remove atoms at the chemical potentials given, as if from a reservoir, and the interface energy includes what that gained; had the two crystals been their only source, with pure elements left over, the same cells would give 0.59 J/m², or less if those elements reacted in turn", "the calculated gap is 0.2 to 0.4 eV narrower than the measured one"]}, "run_times": ["structure search with the learned potential PET-MAD (138 atoms): 750 s on 16 vCPUs (AMD EPYC).", "r²SCAN relaxation in our DFT code (138 atoms): 268 s on 16 vCPUs (AMD EPYC).", "r²SCAN single point in our DFT code (138 atoms): 692 s on 60 vCPUs (Intel Xeon)."]}